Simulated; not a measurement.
{"formula": "Co3Ru", "space_group": "P-6m2", "property": "vacancy", "of": {"defect": "Ru vacancy", "charge": 0}, "method": {"name": "r²SCAN supercell, relaxed in a fixed cell", "program": "dft", "known_error": "In 25 pure metals the vacancy's energy was 0.3 eV from the measured one on average and up to 1.1 eV off; no alloy or metallic compound was checked, and of magnetic compounds only two oxides, whose O vacancies were 0.3 and 0.9 eV too high."}, "notes": ["It is in an antiferromagnetic supercell of 104 atoms that repeats every 9.3 Å.", "The remaining notes are on the crystal's structure and ground state.", "r²SCAN puts the magnetic metals Cr, Fe and Co too low in energy beside many of their compounds, so one that has been made can seem unstable, most of all where that element is among its competing phases.", "r²SCAN can give a metal moments that are too large, or that the real one lacks, and can choose the wrong order."], "caution": "Some of these results are doubtful; see the notes after them.", "structure": {"cell": {"a": 2.574, "c": 8.062}, "sites": [["Co", "1a", 0, 0, 0], ["Co", "2h", "1/3", "2/3", 0.2428], ["Ru", "1b", 0, 0, 0.5]], "relaxed_in": "r²SCAN", "starting_structure": "an ordered model of a disordered alloy, made by putting other elements into a structure from the Materials Project or the Crystallography Open Database and relaxing it with the learned potential PET-OMat"}, "values": {"formation_energy_with_its_atom_put_in_its_element_eV": 1.15, "the_same_with_no_atom_moved_eV": 1.63, "element_as": "hcp Ru (space group P6_3/mmc)", "change_of_net_moment_muB": 0.0}, "ground_state": {"method": "r²SCAN", "program": "dft", "energy_above_hull_meV_per_atom": 150, "magnetic_order": "antiferromagnetic"}, "notes_on_the_results": {"notes": ["Relaxing moves the nearest atoms: 6 Co by 0.05 Å inwards on average; 6 Ru by 0.07 Å inwards on average.", "A learned potential (PET-OMat) gave DFT its first guess, and found no other low minimum by pushing the atoms around this vacancy.", "The crystal lies above a mixture that has elemental Ru, so Ru's chemical potential in it may be above the element's, which would raise the energy by as much.", "The remaining notes are on the crystal's structure and ground state.", "Another structure of this formula, one built by analogy with a form of RuIr₃, in space group I4/mmm, lies 11 meV per atom below the crystal."]}, "run_times": {"this_property": ["The learned potential PET-OMat, relaxations of a supercell with a vacancy (103 atoms, 1 defect position): 35 s on 16 vCPUs (Intel Xeon).", "r²SCAN relaxation in a fixed cell, 2 runs (18 k-points, spin-polarised): 7.1 min (104 atoms, 5 steps) and 10 min (103 atoms, 6 steps) on 16 vCPUs (AMD EPYC).", "r²SCAN single point, 2 runs (spin-polarised): 2.4 min (8 atoms, 2,184 k-points) and 4.4 min (103 atoms, 18 k-points) on 16 vCPUs (AMD EPYC).", "r²SCAN single point (8 atoms, 234 k-points, spin-polarised): 45 s on 4 vCPUs (AMD EPYC).", "r²SCAN single point (103 atoms, 168 k-points, spin-polarised): 61 min on 32 vCPUs (Intel Xeon).", "Together these used 39 vCPU-hours.", "Its runs, timed or not, include those on the perfect crystal, but not any shared ones behind its element's energy."]}}